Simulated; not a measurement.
{"formula": "MgRh6Si4", "space_group": "P-6m2", "property": "plasma frequency and Fermi velocity", "method": {"name": "r²SCAN", "program": "Our DFT code and BoltzTraP2 26.3.1", "known_error": "In our tests on 28 metals, its plasma frequencies missed the measured ones by 13% in the median and were mostly too high, most of all in the magnets Fe and FeSn, at 1.7 and 2.6 times the measured."}, "notes": ["BoltzTraP2 interpolated the bands from 273 irreducible k-points. The sums over the Fermi surface are at 300 K, without spin–orbit coupling. The plasma frequency is Drude's, unscreened. All electrons are taken to have one mean free path λ, which isn't calculated. Correlations that make electrons heavier are left out."], "structure": {"cell": {"a": 6.992, "c": 3.643}, "sites": [["Mg", "1a", 0, 0, 0], ["Rh", "3j", 0.5337, 0.4663, 0], ["Rh", "3k", 0.1928, 0.8072, 0.5], ["Si", "1c", "1/3", "2/3", 0], ["Si", "3k", 0.8009, 0.1991, 0.5]], "relaxed_in": "r²SCAN", "starting_structure": "a calculated one, made by putting other elements into a structure from the Materials Project or the Crystallography Open Database and relaxing it with the learned potential PET-OMat"}, "values": {"plasma_frequency_eV": 3.43, "rms_fermi_velocity_1e5_m_per_s": 4.38, "resistivity_times_mean_free_path_1e-16_ohm_m2": 19.5, "lowest_plasma_frequency_eV": 3.26, "highest_plasma_frequency_eV": 3.75, "resistivity_times_mean_free_path_along_best_axis_1e-16_ohm_m2": 16.4, "resistivity_times_mean_free_path_along_worst_axis_1e-16_ohm_m2": 21.5}, "ground_state": {"method": "r²SCAN", "program": "our DFT code", "energy_above_hull_meV_per_atom": 0, "magnetic_order": "none"}, "repeats": [{"of": "a sum over the Fermi surface", "report": ["Fermi surface at 300 K, on the structure that our DFT code relaxed, by BoltzTraP2 on VASP's bands in r²SCAN without spin–orbit coupling.", "The plasma frequency is 3.25 eV in the ab plane and 3.74 along c, with a root mean square of 3.42. The root-mean-square velocity is 4.37 × 10⁵ m/s. On its own k-mesh and at 300 K, this sum has 0.33 states per eV and atom at the Fermi level.", "With one mean free path for all electrons, the resistivity times that path is 21.5 × 10⁻¹⁶ Ω m² in the ab plane and 16.4 along c, with a harmonic mean of 19.5.", "Each run chooses its own uniform k-mesh, which here has 4,225 points, so part of any difference from another run may be the mesh's."], "run_times": {"this_calculation": ["BoltzTraP2, band interpolation and Boltzmann transport, 3 runs (11 atoms, 4 bands): from 5 s (56 irreducible k-points) to 5 s (273 irreducible k-points) on 4 vCPUs (AMD EPYC), summing to 15 s."]}}], "notes_on_the_results": {"notes": ["The plasma frequency is 3.26 eV in the ab plane and 3.75 along c, with a root mean square of 3.43. On their own k-mesh, these sums have 0.33 states per eV and atom at the Fermi level.", "The resistivity times λ is 21.5 × 10⁻¹⁶ Ω m² in the ab plane and 16.4 along c, with a harmonic mean of 19.5."]}, "run_times": {"this_property": ["Our DFT code, r²SCAN single point with band energies (11 atoms, 396 k-points, bands at 56 k-points): 25 s on 4 vCPUs (AMD EPYC).", "Our DFT code, r²SCAN single point with band energies, 4 runs (11 atoms, 396 k-points): from 13 s (bands at 140 k-points) to 24 s (bands at 320 k-points) on 16 vCPUs (AMD EPYC), summing to 72 s.", "BoltzTraP2, band interpolation and Boltzmann transport, 3 runs (11 atoms, 4 bands): from 4 s (273 irreducible k-points) to 5 s (140 irreducible k-points) on 4 vCPUs (AMD EPYC), summing to 14 s.", "Together these used 22 vCPU-minutes."]}}